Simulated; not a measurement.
{"formula": "ScNi5", "space_group": "P6/mmm", "property": "plasma frequency and Fermi velocity", "method": {"name": "r²SCAN", "program": "The DFT code and BoltzTraP2 26.3.1", "known_error": "In our tests on 28 metals, its plasma frequencies missed the measured ones by 13% in the median and were mostly too high, most of all in the magnets Fe and FeSn, at 1.7 and 2.6 times the measured."}, "notes": ["BoltzTraP2 interpolated the bands from 528 irreducible k-points. The sums over the Fermi surface are at 300 K, without spin–orbit coupling. The plasma frequency is Drude's, unscreened. All electrons are taken to have one mean free path λ, which isn't calculated. Correlations that make electrons heavier are left out.", "These are the figures of the magnetic order that is given, and can change much with that order.", "The remaining notes are on the crystal's structure and ground state.", "r²SCAN can give a metal moments that are too large, or that the real one lacks, and can choose the wrong order."], "values": {"plasma_frequency_eV": 4.56, "rms_fermi_velocity_1e5_m_per_s": 3.71, "resistivity_times_mean_free_path_1e-16_ohm_m2": 9.91, "lowest_plasma_frequency_eV": 4.3, "highest_plasma_frequency_eV": 5.03, "resistivity_times_mean_free_path_along_best_axis_1e-16_ohm_m2": 7.87, "resistivity_times_mean_free_path_along_worst_axis_1e-16_ohm_m2": 11.4, "spin_polarisation_of_current_percent": 8}, "structure": {"cell": {"a": 4.701, "c": 3.916}, "sites": [["Sc", "1a", 0, 0, 0], ["Ni", "2c", "1/3", "2/3", 0], ["Ni", "3g", 0.5, 0, 0.5]], "relaxed_in": "r²SCAN", "starting_structure": "a measured one from the Crystallography Open Database"}, "ground_state": {"method": "r²SCAN", "program": "dft", "energy_above_hull_meV_per_atom": 14, "magnetic_order": "ferromagnetic"}, "notes_on_the_results": {"notes": ["The plasma frequency is 4.30 eV in the ab plane and 5.03 along c, with a root mean square of 4.56.", "The resistivity times λ is 11.4 × 10⁻¹⁶ Ω m² in the ab plane and 7.87 along c, with a harmonic mean of 9.91.", "The mean plasma frequency is 3.35 eV for the majority spin and 3.09 eV for the minority spin, which add in squares. In these sums the two spins have 0.18 and 0.54 states per eV and atom, with root-mean-square velocities of 5.52 and 2.90 × 10⁵ m/s. With one relaxation time, the current's spin polarisation is 8%, in favour of the majority spin."]}, "run_times": {"this_property": ["r²SCAN single point with band energies (6 atoms, 1,404 k-points, bands at 98 k-points, spin-polarised): 18 s on 4 vCPUs (AMD EPYC).", "r²SCAN single point with band energies, 4 runs (6 atoms, 1,404 k-points, spin-polarised): from 9 s (bands at 320 k-points) to 17 s (bands at 528 k-points) on 16 vCPUs, summing to 49 s.", "BoltzTraP2, band interpolation and Boltzmann transport, 3 runs (6 atoms): from 13 s (13 bands, 98 irreducible k-points) to 16 s (13 bands, 216 irreducible k-points) on 4 vCPUs (AMD EPYC), summing to 44 s.", "Together these used 17 vCPU-minutes."]}}